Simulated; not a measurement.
{"formula": "ScCu", "space_group": "Pm-3m", "property": "relaxed structure and ground state", "method": {"name": "BLYP", "program": "dft", "in_general": "The crystal is relaxed with density functional theory in a plane-wave PAW code, using BLYP, a GGA functional, with spin. DFT starts from a learned potential's guess (PET-MAD or PET-OMat) where that lies near the starting structure, and from the starting structure too where the guess goes far. A few collinear magnetic orders are tried wherever a moment survives, and the relaxation keeps the starting symmetry unless such an order lowers it. All this is at 0 K, for perfectly ordered crystals, without zero-point energy, spin–orbit coupling, a Hubbard U or long-range dispersion forces."}, "structure": {"cell": {"a": 3.294}, "sites": [["Sc", "1a", 0, 0, 0], ["Cu", "1b", 0.5, 0.5, 0.5]], "relaxed_in": "BLYP", "starting_structure": "a measured one from the Crystallography Open Database", "before_relaxation": {"space_group": "Pm-3m", "cell": {"a": 3.256}, "sites": [["Sc", "1a", 0, 0, 0], ["Cu", "1b", 0.5, 0.5, 0.5]]}}, "values": {"volume_Å3_per_atom": 17.87, "density_g_per_cm3": 5.04, "formation_energy_eV_per_atom": -0.358, "band_gap_eV": 0.0, "magnetic_order": "none"}, "measured": ["Measured at an unlisted temperature: a = 3.256 Å (Transactions of the Metallurgical Society of AIME 224, 1082, 1962; COD 1523972). The relaxed volume is 3.5% larger."], "notes_on_the_results": {"notes": ["Relaxed ScCu: space group Pm-3m, 2 atoms in the primitive cell, 17.87 Å³ per atom, 5.04 g/cm³", "Neighbours: Sc has 8 Cu at 2.85 Å and 6 Sc at 3.29 Å. Cu has 8 Sc at 2.85 Å and 6 Cu at 3.29 Å.", "Formation energy: −0.358 eV per atom, from hcp Sc (space group P6_3/mmc) and fcc Cu (space group Fm-3m).", "Magnetism: no moments. No lower state came from starting with parallel or opposed spins.", "Band gap (BLYP): none, so it is a metal. The density of states at the Fermi level, averaged over about 0.1 eV, is 0.68 per eV per atom."]}, "run_times": {"this_calculation": ["BLYP single point, 9 runs: from 4 s (2 atoms, 1,458 k-points, spin-polarised, light settings) to 9 s (4 atoms, 1,024 k-points, spin-polarised, light settings) on 4 vCPUs (Intel Xeon), summing to 49 s.", "BLYP relaxation, 2 runs (2 atoms): 6 s (5,488 k-points, 4 steps) and 7 s (2,916 k-points, 5 steps) on 4 vCPUs (Intel Xeon).", "BLYP single point with band energies (2 atoms, 1,372 k-points, bands at 204 k-points): 7 s on 4 vCPUs (Intel Xeon).", "Together these used 4.6 vCPU-minutes."]}}